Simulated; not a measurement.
{"formula": "K2MgHfSe4", "space_group": "P2/m", "property": "Bader charges", "method": {"name": "r²SCAN+rVV10, with Bader's analysis of the density", "program": "our DFT code", "known_error": "In our tests on over 100 crystals, our DFT code's and VASP's mean charges of an element differed by 0.01 e in the median, and by about 0.3 e at most, in perchlorates, where our DFT code's match a calculation with all the electrons."}, "notes": ["Sites are numbered by element in the order of the structure's list, and are given only where an element's atoms differ by 0.05 e or more.", "A Bader charge is not an oxidation state: in a salt it's usually smaller, and in an alloy it also counts how the atoms share the space.", "Our own script averages the atoms' charges, and gives any maximum of the density on a bond between two like atoms of a non-metal or metalloid to those atoms.", "The values leave out spin–orbit coupling.", "The remaining notes are on the crystal's structure and ground state.", "The gap in r²SCAN+rVV10 is typically 20 to 30% too narrow, by our tests.", "With spin–orbit coupling a gap in r²SCAN+rVV10 is usually too narrow, so it needn't be nearer the real one than the gap without."], "caution": "The crystal's structure or ground state is in some doubt; see the notes after the results.", "values": {"mean_charges_e": {"K": 0.79, "Mg": 1.69, "Hf": 2.15, "Se": -1.35}, "charges_of_unlike_sites_e": {"Se1": -1.4, "Se2": -1.3}, "mean_basin_volumes_Å3": {"K": 20.8, "Mg": 6.2, "Hf": 13.5, "Se": 35.9}}, "structure": {"cell": {"a": 6.902, "b": 3.96, "c": 7.836, "beta": 107.08}, "sites": [["K", "1a", 0, 0, 0], ["K", "1e", 0.5, 0.5, 0], ["Mg", "1f", 0, 0.5, 0.5], ["Hf", "1g", 0.5, 0, 0.5], ["Se", "2m", 0.2397, 0, 0.6936], ["Se", "2n", 0.2752, 0.5, 0.3007]], "relaxed_in": "r²SCAN+rVV10", "starting_structure": "a calculated one from the Alexandria database"}, "ground_state": {"method": "r²SCAN+rVV10", "program": "our DFT code", "energy_above_hull_meV_per_atom": 10, "magnetic_order": "none"}, "notes_on_the_results": {"notes": ["The remaining notes are on the crystal's structure and ground state.", "The crystal lies 10 meV per atom above another structure of this formula, one from our own calculations in space group C2/c."]}, "run_times": {"this_property": ["Our DFT code, r²SCAN+rVV10 single point with Bader charges (8 atoms, 200 k-points): 44 s on 4 vCPUs (Intel Xeon)."]}}